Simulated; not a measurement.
{"material": "amorphous Sb₂₇Ge₂₂Sn₁₅Te₃₆", "nominal_atomic_percent": {"Ge": 22.0, "Sb": 27.0, "Sn": 15.0, "Te": 36.0}, "how_its_cells_were_made": "A learned potential (a NEP) cooled 6 melts of about 100 atoms (starting temperature 1200 K) at 0.7 K/ps, under 0.3 GPa, and another, PET-MAD, annealed them. VASP, in r²SCAN+rVV10 without spin, then relaxed each glass's atoms and volume at 0 K. The melts were cooled under a load, which was chosen to bring six trial glasses near their measured densities. So fast a quench leaves more disorder than a real glass has, and the composition may really crystallise or unmix.", "cells": 6, "density": {"method": "The volume that VASP's r²SCAN+rVV10 gave after the learned potential's quench.", "known_error": "It was about 4% under the measured density in 32 chalcogenide glasses and films.", "g_per_cm3": 5.9}, "thermal_conductivity": {"method": "Calculated by the harmonic theory of Allen and Feldman, in r²SCAN+rVV10 without spin, by our plane-wave PAW DFT code. That relaxed each cell's atoms again at its volume, to 0.003 eV/Å, and found its force constants by perturbation theory, at 300 eV and Γ. They were interpolated to 4×4×4 wavevectors. The long-ranged forces of the Born charges are left out in every cell, where the filled and empty levels at that k-point, which may be a defect's, lie within 0.5 eV, and the levels there are smeared by 0.05 eV. A mode's diffusivity sums its couplings to the others by the heat flux, and we gave that sum's delta function a Gaussian's standard deviation of 0.29 to 0.33 meV, which is four spacings of the lower half of the modes. The modes have Bose–Einstein statistics, and the structure is frozen at every temperature. Anharmonicity, the long free paths of sound waves, any electrons' heat and a film's interfaces are left out.", "known_error": "It usually reads low, and it failed its check on changes. For about 35 chalcogenide glasses and films at room temperature, it gave a median of about 0.75 of the measured value, and 0.6 to 1.15 for eight in ten. Most bulk selenides read about 0.7, as did Ge₂Sb₂Te₅, the best-measured film, while one laboratory's films and two Te-rich glasses mostly read high. It followed the changes among bulk Ge–Ga–Se glasses, but among like tellurides it did worse than assuming none. Other temperatures are unchecked, and many such glasses soften or crystallise below 600 K.", "numerical_tests": "In tests on about ten chalcogenide cells, another k-point moved the value at 300 K by up to 4%, and the recommended 500 eV by about 1% at most. Leaving out the Born charges' forces lowered it by 2 to 6%. VASP's force constants, with our own sum, gave 7% more in one cell. Twice the atoms moved GeSe₂'s by −1 ± 3%.", "cautions": ["Some of these results are doubtful; see the notes after them."], "at_300_k_w_per_m_k": 0.171, "its_standard_error_over_the_cells": 0.006, "by_cell_at_300_k_w_per_m_k": {"1": 0.19, "2": 0.184, "3": 0.177, "4": 0.159, "5": 0.162, "6": 0.155}, "thermal_diffusivity_at_300_k_mm2_per_s": 0.134, "by_temperature_w_per_m_k": {"100 K": 0.161, "150 K": 0.167, "200 K": 0.169, "250 K": 0.171, "300 K": 0.171, "400 K": 0.172, "500 K": 0.172, "600 K": 0.172}, "notes_on_the_results": {"cautions": ["In cell 2, some interpolated modes away from Γ are imaginary, and are left out."]}}, "minimum_thermal_conductivity": {"method": "Cahill and Pohl's formula, for comparison, with the speeds of sound from Voigt's averages of VASP's r²SCAN+rVV10 elastic constants. For those a learned potential proposed how the ions follow a strain.", "known_error": "It reads high. For about 35 chalcogenides, the value at 300 K was a median 1.3 times the measured one, and 1.1 to 2.1 for eight in ten. Such cells' Young's moduli average about 14% under the measured ones, so the speeds are probably a little low.", "longitudinal_and_transverse_speeds_km_per_s": [2.61, 1.43], "at_300_k_w_per_m_k": 0.3, "at_high_temperature_w_per_m_k": 0.3}, "thermodynamics": {"method": "Our harmonic sums over the same r²SCAN+rVV10 modes of our DFT code, at constant volume.", "known_error": "They weren't checked against measurements. They leave out anharmonicity, expansion, the glass transition and the configurational entropy.", "heat_capacity_j_per_g_k": {"100 K": 0.179, "150 K": 0.2, "200 K": 0.209, "250 K": 0.213, "300 K": 0.216, "400 K": 0.218, "500 K": 0.219, "600 K": 0.22}, "vibrational_entropy_at_300_k_j_per_k_and_mole_of_atoms": 47.4, "zero_point_energy_mev_per_atom": 19.3}, "vibrations": {"method": "Our sums over the same harmonic r²SCAN+rVV10 modes and Allen–Feldman diffusivities of our DFT code, with the cells pooled. A participation ratio is 1 where all atoms share a mode's energy equally.", "known_error": "They weren't checked against measurements. In four cells of various glasses, VASP's wavenumbers agreed within about 5 cm⁻¹ (root mean square). So small a cell describes the lowest band poorly, and overstates a localised mode's participation ratio.", "columns": ["per cent of the modes", "their mean diffusivity in mm²/s", "per cent of the conductivity at 300 K", "their mean participation ratio at Γ"], "by_wavenumber_per_cm": {"0 to 20": [2.5, 0.563, 10.6, 0.39], "20 to 40": [10.7, 0.313, 25.6, 0.47], "40 to 60": [15.8, 0.221, 26.7, 0.5], "60 to 80": [14.6, 0.161, 17.8, 0.48], "80 to 100": [9.7, 0.101, 7.4, 0.32], "100 to 120": [9.0, 0.065, 4.4, 0.25], "120 to 140": [9.9, 0.054, 4.0, 0.25], "140 to 160": [9.7, 0.035, 2.5, 0.19], "160 to 180": [5.0, 0.013, 0.5, 0.1], "180 to 200": [4.4, 0.01, 0.3, 0.06], "200 to 220": [4.8, 0.009, 0.3, 0.06], "220 to 240": [2.2, 0.004, 0.1, 0.04], "240 to 260": [1.2, 0.001, 0.0, 0.03], "260 to 280": [0.6, 0.002, 0.0, 0.03]}}, "run_times": ["r²SCAN+rVV10 relaxation, perturbation theory and Allen–Feldman sums in our DFT code, 6 runs (97 to 103 atoms): 955 to 2,961 s each on 16 vCPUs (AMD EPYC)."]}